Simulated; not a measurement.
{"step": "Si–H + H₂O → Si–OH + H₂", "site": "a dangling bond on Si, backed by two C and one N", "place": "0.6 Å into the 4H-SiC from interface 2, 4H-SiC(11-20) under nitrided SiO₂", "stack": "nitrided SiO₂ on 4H-SiC(11-20)", "series": ["a molecule that takes the H off one passivated site (at H164, a dangling bond on Si, backed by two C and one N) in a stack of nitrided SiO₂ on 4H-SiC(11-20), by the molecule", "the step X–H + H₂O → X–OH + H₂ (X is the site's own atom), at the dangling bonds in a stack of nitrided SiO₂ on 4H-SiC(11-20)"], "model": "The clean cell has 251 atoms and is 10.7 × 10.1 Å in the plane. It repeats 15 Å of 4H-SiC and 12 Å of amorphous SiO₂, with no vacuum. In the plane the 4H-SiC has r²SCAN's lattice constant (a = 3.078 Å). The film is one small, fully bonded network of about 2.3 g/cm³, which stands in for the glass. Each face has seven Si–O and one C–Si bonds to the film, with six threefold N atoms in place of C. The cell is one of 48 networks that were annealed by switching bonds under a model of springs, with four H atoms on chosen sorts of site. The learned potential PET-MAD relaxed the lowest, and r²SCAN chose among eight for a low energy, a clean gap, a small field in the channel and a usual density. The cell was aged until 47 anneals and pushes with PET-MAD proposed nothing that r²SCAN put 0.01 eV lower. r²SCAN then relaxed its atoms and its period. A real interface has many local structures, and this is only one.", "method": "Plane-wave PAW DFT in our DFT code, with waves that fade out about a cutoff of 510 eV and end at 561, the one k-point (¼, ¼, ¼) and 0.01 eV of Gaussian smearing. A model of springs sketched routes for this step, with its possible partners and the sides from which they meet. A learned potential followed those, and proposed 4 routes. The meta-GGA r²SCAN took a single point at each one's top, and relaxed the ends of each, with all atoms free in a fixed lattice. It ran a climbing-image nudged elastic band of five inner images on 2 of them, and the one with about the lowest top is given, with a preference for the named bonds and for low ends. The screened hybrid HSE06 then relaxed that route's ends and band again. The values in the double range-separated hybrid HISS are single points on HSE06's structures. The values in r²SCAN+rVV10 and the GGA RPBE are single points on r²SCAN's structures. The periodic images of each stage's fitted dipole are removed by this study's own model of layered dielectrics. Every functional's start, top and end were solved with a search for lower electronic states. This is one step at one site of one model, and another mechanism can be lower. The energies have no vibrations, tunnelling or temperature.", "known_errors": "Against 10 measured activation energies of H₂'s reaction with dangling bonds and of the H's loss, with zero-point terms, HSE06 was 0.35 eV off on average (16% of their size). That missed our marks, but beat predicting no change between like cases. The others' mean misses were: HISS 0.36 eV (17%), r²SCAN 0.39 eV (18%). At the Si and Ge of a channel, its barriers counted from H₂ in the gas were on average 0.33 eV too low (21%), and its energies to free an H atom 0.48 eV too high (18%). Some of the measured barriers count from H₂ dissolved in the oxide, which could move that first error by 0.1 eV (6%) either way. Those are all in Si, SiGe, SiC or SiO₂, and no other material's, passivant's or step's energy was checked. In 162 cases drawn at random, a wider search from another seed found a top over 0.1 eV lower in r²SCAN for 11, by up to 1.05 eV (65% of its barrier). In 124 cases, VASP's r²SCAN barrier on the same structures differed by 0.01 eV on average (0.9%).", "notes": ["In HSE06 and r²SCAN the program warned that an end may lie above its minimum, which would make the barrier from it too low."], "conventions": "The reaction energy is the end's less the start's. Each is this route's own local minimum, with the reactants or the products side by side, and their lowest form can lie well under it. Atoms keep their numbers in the clean stack, but for added ones and the site's own H, which follow those, and z runs across the layers. Each near atom is given in one periodic image, so a bond may cross the cell's edge. An IAO charge is an atom's charge in our DFT code's intrinsic atomic orbitals.", "bonds_in_HSE06": {"broken": ["Si1–H252", "O253–H255"], "formed": ["Si1–O253", "H252–H255"]}, "barrier_eV": {"HSE06": 0.56, "HISS": 0.73, "r²SCAN": 0.51, "r²SCAN+rVV10": 0.5, "RPBE": 0.38}, "reverse_barrier_eV": {"HSE06": 2.47, "HISS": 2.63, "r²SCAN": 2.52, "r²SCAN+rVV10": 2.5, "RPBE": 2.46}, "reaction_energy_eV": {"HSE06": -1.91, "HISS": -1.9, "r²SCAN": -2.01, "r²SCAN+rVV10": -2.01, "RPBE": -2.08}, "eV over the neutral passivated site alone and H₂O in the gas": {"start": {"HSE06": 1.39, "HISS": 1.27, "r²SCAN": 1.16, "r²SCAN+rVV10": 0.93, "RPBE": 2.02}, "top": {"HSE06": 1.94, "HISS": 1.99, "r²SCAN": 1.67, "r²SCAN+rVV10": 1.43, "RPBE": 2.4}, "end": {"HSE06": -0.53, "HISS": -0.64, "r²SCAN": -0.85, "r²SCAN+rVV10": -1.07, "RPBE": -0.06}}, "agreement_of_the_functionals": {"spread_of_the_barrier": "0.35 eV, or 62% of HSE06's barrier", "all_give_the_reaction_energy_one_sign": true}, "paths": {"HSE06": {"distance_along_it_angstrom": [0.0, 1.89, 3.29, 5.35, 7.7, 9.41, 11.04], "uncorrected_energy_eV": [0.0, 0.03, 0.56, -1.41, -1.77, -1.83, -1.91], "lengths_angstrom": {"Si1–H252": [1.44, 1.48, 1.68, 2.79, 4.03, 4.98, 4.95], "Si1–O253": [2.8, 1.97, 1.77, 1.62, 1.62, 1.62, 1.62], "H252–H255": [1.83, 1.97, 1.12, 0.74, 0.74, 0.74, 0.74], "O253–H255": [0.96, 0.96, 1.13, 2.28, 4.05, 5.12, 5.16]}}, "r²SCAN": {"distance_along_it_angstrom": [0.0, 1.72, 3.2, 5.03, 6.74, 8.1, 9.95], "uncorrected_energy_eV": [0.0, 0.07, 0.51, -1.41, -1.83, -1.95, -2.01], "lengths_angstrom": {"Si1–H252": [1.44, 1.47, 1.66, 2.63, 3.52, 3.88, 4.88], "Si1–O253": [2.79, 2.06, 1.78, 1.63, 1.62, 1.62, 1.62], "H252–H255": [1.84, 1.96, 1.13, 0.74, 0.74, 0.74, 0.74], "O253–H255": [0.96, 0.96, 1.13, 2.25, 3.3, 3.98, 5.12]}}}, "hydrogen's_vibrations_in_r²SCAN": {"moving_atoms_with_all_others_held": ["H252", "H255"], "harmonic_modes_per_cm": {"start": [464, 634, 1061, 1222, 2410, 3653], "top": ["1204i", 801, 1212, 1332, 1743, 2036], "end": [118, 230, 232, 507, 551, 4433]}, "zero_point_energy_to_add_eV": {"barrier": {"H": -0.144, "D": -0.102}, "reverse_barrier": {"H": 0.065, "D": 0.046}, "reaction_energy": {"H": -0.209, "D": -0.148}}}, "rates": {"about": "Estimates as (kT/h) exp(−barrier/kT), with any zero-point term above, and with no entropy or tunnelling. They are for atoms that already lie as at that end, so the supply of a reactant isn't in them. A barrier under 0.15 eV has none, nor has a path with no top between its ends, or an end that is held or that lies over a dip. The isotope ratio is from the harmonic partition functions of the modes above. An error of 0.1 eV is a factor of 18 at 125 °C, and of 6 at 400 °C.", "forward at 125 °C": {"log10_per_second": {"HSE06": 7.7, "HISS": 5.5, "r²SCAN": 8.3, "r²SCAN+rVV10": 8.4, "RPBE": 9.9}, "spread_in_decades": 4.4, "rate_over_that_with_D_for_every_moving_H": 4.2}, "forward at 400 °C": {"log10_per_second": {"HSE06": 10.0, "HISS": 8.8, "r²SCAN": 10.4, "r²SCAN+rVV10": 10.5, "RPBE": 11.4}, "spread_in_decades": 2.6, "rate_over_that_with_D_for_every_moving_H": 2.6}, "reverse at 125 °C": {"log10_per_second": {"HSE06": -19.2, "HISS": -21.2, "r²SCAN": -19.8, "r²SCAN+rVV10": -19.5, "RPBE": -19.0}, "spread_in_decades": 2.2, "rate_over_that_with_D_for_every_moving_H": 1.4}, "reverse at 400 °C": {"log10_per_second": {"HSE06": -5.8, "HISS": -7.0, "r²SCAN": -6.2, "r²SCAN+rVV10": -6.1, "RPBE": -5.8}, "spread_in_decades": 1.2, "rate_over_that_with_D_for_every_moving_H": 1.7}}, "electrons_in_HSE06": {"gap of 4H-SiC, eV": 3.13, "start": {"iao_charges": {"H252": -0.12, "O253": -0.74, "H254": 0.38, "H255": 0.37, "Si1": 1.04}}, "top": {"iao_charges": {"H252": -0.27, "O253": -0.71, "H254": 0.4, "H255": 0.35, "Si1": 1.25}}, "end": {"iao_charges": {"H252": 0.0, "O253": -0.83, "H254": 0.39, "H255": 0.01, "Si1": 1.37}}}, "ends_in_HSE06": {"start": [{"atom": "H252", "bonds_angstrom": {"Si1": 1.445}}, {"atom": "O253", "bonds_angstrom": {"H254": 0.959, "H255": 0.96}, "bond_angles_degrees": [106.2]}, {"atom": "H254", "bonds_angstrom": {"O253": 0.959}}, {"atom": "H255", "bonds_angstrom": {"O253": 0.96}}, {"atom": "Si1", "bonds_angstrom": {"H252": 1.445, "N2": 1.785, "C20": 1.905, "C8": 1.917}, "bond_angles_degrees": [95.9, 105.4, 109.4, 113.1, 115.6, 117.7]}], "end": [{"atom": "H252", "bonds_angstrom": {"H255": 0.742}}, {"atom": "O253", "bonds_angstrom": {"H254": 0.964, "Si1": 1.618}, "bond_angles_degrees": [119.5]}, {"atom": "H254", "bonds_angstrom": {"O253": 0.964}}, {"atom": "H255", "bonds_angstrom": {"H252": 0.742}}, {"atom": "Si1", "bonds_angstrom": {"O253": 1.618, "N2": 1.77, "C20": 1.887, "C8": 1.922}, "bond_angles_degrees": [105.8, 107.1, 107.2, 108.8, 112.5, 114.9]}]}, "near_atoms_in_HSE06_angstrom": {"start": {"H255": [-1.07, 0.06, -0.42], "H252": [0.24, -0.73, 0.58], "O253": [-1.66, -0.23, 0.28], "Si1": [0.62, -0.26, 1.89], "H254": [-2.55, -0.02, -0.02], "O229": [0.52, 0.36, -1.9], "N2": [0.47, 1.51, 2.07], "O210": [-1.75, 2.28, 0.4], "O245": [1.01, -2.1, -1.32], "Si177": [1.67, -0.76, -1.93], "C8": [2.39, -1.0, 1.87], "Si11": [-1.11, 2.3, 1.9], "Si178": [-0.47, 1.01, -3.0], "O239": [-1.09, 2.24, -2.18], "O197": [-2.87, -1.4, -1.65], "Si168": [-2.19, 2.63, -1.1], "C20": [-0.35, -1.0, 3.35], "O207": [-2.2, -2.91, 0.61], "Si179": [-2.48, -2.81, -0.97], "N16": [-3.26, -1.02, 2.2], "O237": [-3.57, 1.86, -1.52], "Si17": [1.42, 2.14, 3.43], "O249": [0.4, 1.54, -4.26], "Si21": [3.2, -0.39, 3.47], "Si33": [0.52, -0.38, 4.95], "O201": [1.19, -4.64, -1.58], "Si9": [-4.82, -0.29, 2.06], "O242": [3.3, 4.07, -1.05], "O202": [4.66, 2.17, -2.61], "Si173": [4.25, 3.74, -2.33], "O208": [3.64, 4.43, -3.64]}, "top, those over 0.1 Å from the start": {"H255": [0.0, 0.0, 0.0], "H252": [1.02, 0.39, 0.24], "O253": [-0.67, -0.66, 0.63], "Si1": [0.59, -0.15, 1.76], "H254": [-1.64, -0.59, 0.8], "O229": [0.6, 0.32, -2.05], "N2": [0.42, 1.58, 2.14], "O210": [-1.75, 2.0, 0.44], "O245": [1.1, -2.1, -1.36], "Si177": [1.77, -0.78, -2.0], "O197": [-2.71, -1.39, -1.6], "Si168": [-2.18, 2.5, -1.05], "N16": [-3.19, -0.95, 2.1], "O201": [1.29, -4.65, -1.63]}, "end, those over 0.1 Å from the start": {"H255": [1.91, 2.61, -2.75], "H252": [1.97, 2.41, -2.04], "O253": [-0.36, -0.59, 0.6], "H254": [-0.2, -0.13, -0.23], "O229": [0.5, 0.23, -1.94], "O210": [-1.73, 2.0, 0.43], "O245": [1.18, -2.17, -1.36], "C8": [2.31, -0.97, 1.8], "O197": [-2.7, -1.38, -1.58], "Si168": [-2.17, 2.5, -1.04], "Si179": [-2.37, -2.82, -0.95], "O201": [1.3, -4.69, -1.61], "O242": [3.46, 4.13, -0.97]}}, "other_routes_in_r²SCAN": ["Its top lies 0.04 eV over the given one's.", "Its start relaxed to quite another structure."], "run_times": ["r²SCAN relaxation in our DFT code (251 atoms): 35 s on 16 vCPUs (AMD EPYC).", "r²SCAN single point with a search for lower states in our DFT code, 2 runs (251 to 254 atoms): 76 to 97 s each on 16 vCPUs (AMD EPYC).", "sketches of the reaction's routes from a model of springs: 5 s on 2 vCPUs (AMD EPYC).", "searches for saddles and their ends with a learned potential, and not DFT (254 atoms): 79 s on one shared H100.", "r²SCAN single point in our DFT code, 4 runs (254 atoms): 25 to 49 s each on 16 vCPUs (AMD EPYC, Intel Xeon).", "r²SCAN relaxation of a reaction's end in our DFT code, 8 runs (254 atoms): 61 to 296 s each on 16 vCPUs (AMD EPYC, Intel Xeon).", "r²SCAN elastic band in our DFT code, 2 runs (254 atoms): 1,394 to 2,408 s each on 16 vCPUs (Intel Xeon).", "r²SCAN single point with a search for lower states in our DFT code, 2 runs (254 atoms): 11 to 12 s each on one H100.", "HSE06 relaxation in our DFT code (251 atoms): 246 s on 16 vCPUs (AMD EPYC).", "HSE06 single point with a search for lower states in our DFT code (251 atoms): 25 s on one H200.", "HSE06 relaxation of a reaction's end in our DFT code, 2 runs (254 atoms): 18 s each on one H100.", "HSE06 elastic band in our DFT code (254 atoms): 134 s on one H100.", "HSE06 single point with a search for lower states in our DFT code, 3 runs (254 atoms): 27 to 30 s each on one H100.", "HISS single point with a search for lower states in our DFT code, 3 runs (254 atoms): 42 to 53 s each on one H100.", "HISS single point with a search for lower states in our DFT code (251 atoms): 45 s on one H200.", "RPBE single point with a search for lower states in our DFT code, 3 runs (254 atoms): 11 to 13 s each on one H100.", "RPBE single point with a search for lower states in our DFT code (251 atoms): 72 s on 16 vCPUs (AMD EPYC).", "r²SCAN+rVV10 single point with a search for lower states in our DFT code, 3 runs (254 atoms): 12 to 13 s each on one H100.", "r²SCAN+rVV10 single point with a search for lower states in our DFT code (251 atoms): 129 s on 16 vCPUs (AMD EPYC).", "r²SCAN displacements of hydrogen in our DFT code, 3 runs (254 atoms): 186 to 543 s each on 16 vCPUs (AMD EPYC, Intel Xeon)."]}